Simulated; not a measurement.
{"material": "amorphous SiO₂/largely crystalline HfO₂ with an oxide layer of 50% Ge and 50% La", "family": "dipole layers between amorphous silica and largely crystalline hafnia", "design": {"dopant": "Ge", "codopant": "La", "share": 50}, "added_cations_1e14_per_cm2": {"Ge": 3.63, "La": 3.63}, "method": "Learned potentials made this structure. NEP89 quenched the two films, and PET-MAD relaxed them, and then, with every mass set to 25 u, melted the middle of the stack at 5000 K, held it at 3200 K for 4.5 ps, cooled it to 1400 K in 9 ps and then to 100 K, and relaxed it. r²SCAN at 500 eV (PAW, Γ point, dipole correction) then relaxed it for up to 12 steps, towards 0.12 eV/Å. Atoms tagged 0 stayed where the potentials put them, and those tagged 2 moved as one body. The undoped stacks' and crystalline oxides' values were calculated beforehand in the DFT code, with the same PAW files. A threshold shift is the vacuum step of a blank, which is the same stack with a layer of HfO₂, less this stack's.", "check_against_measurements": "This method missed its check: for six elements, differences between mean shifts were 0.32 V off, where 0.25 was allowed and predicting no change gives 0.44. That supports a large change's direction, and not its size. The other quantities are unchecked. No measured shift was compared for Ge.", "limits": "There is no silicon channel, gate metal or fixed charge, and the layer was put at the interface by hand. The potentials have no explicit long-range electrostatics. PET-MAD's energies favour large dipoles more than r²SCAN's do, so it probably exaggerates differences between layers. The slab's free faces can set its gap. The melt's height is fixed by an assumed volume for each oxide, which the added thickness mostly repeats.", "note": "This is one small glass. Its step scatters from glass to glass by 0.6 to 1.2 V, depending on the layer, so only the mean of many is a prediction. A state's shares are as the DFT code divides it among the atoms, and another division would give other shares.", "zero_of_the_shifts": "The blank only adds HfO₂ to HfO₂, which should shift nothing, yet its vacuum step lies 0.26 ± 0.05 V from that of the stack with no layer, for an unknown cause. So the zero of these shifts is unsure by about that much, and those from the blank were mostly more negative than the measured ones.", "threshold_shift_of_all_cells_V": {"mean": -0.325, "standard_error": 0.071, "cells": 128, "mean_from_the_stack_with_no_layer": -0.06}, "r2SCAN": {"vacuum_step_hafnia_less_silica_eV": -1.062, "slab_gap_eV": 3.93, "highest_filled_state_shares": {"O": 0.96, "Si": 0.0, "Hf": 0.04, "La": 0.0, "Ge": 0.0}, "lowest_empty_state_shares": {"O": 0.49, "Si": 0.01, "Hf": 0.21, "La": 0.17, "Ge": 0.11}, "threshold_shift_V": 0.314, "largest_force_left_eV_per_angstrom": 0.984, "dopants": {"Ge": {"effective_coordination_number": 4.07, "oxygen_bond_angstrom": 1.775, "share_of_its_oxygens_on_Si": 0.07, "share_of_its_oxygens_on_Hf": 0.73}, "La": {"effective_coordination_number": 5.68, "oxygen_bond_angstrom": 2.47, "share_of_its_oxygens_on_Si": 0.39, "share_of_its_oxygens_on_Hf": 0.61}}, "Si_O_Si_bridges": 44, "oxygens_on_one_Si": 9, "O_O_bonds": 0}, "structure_from_the_learned_potentials": {"cell_angstrom": [10.5, 10.5, 29.0], "elements": "O Si Si O Si Si O O O O O O O O Si Si O Si O O Si O Si O O O O O O O O O Si Si Si Si O Si O O O O O O O O O Si Si Si O O Si O Si Si Si O O Si O Si O O O O O O O O Si O O O O Hf O Hf Hf O O Hf O O Hf O O O O O O O O O Hf O O O O Hf Hf O Hf Hf Hf O O Hf O Hf O O Hf Hf Hf O Hf O Hf Hf O Hf O O O O O O O O O O O O Hf O O Hf O O Hf Hf O O O O La O O Ge O O La La O O La Ge Ge Ge O O O O O O", "tags": "0011110101001001111010101000011110000011100111111000010001011110000010012121122121112112222211121212122112222122222112121111111221211112222112121111111111111111111111", "positions_angstrom": [[3.792, 8.636, 7.528], [7.759, 6.128, 5.795], [9.375, 1.173, 9.298], [3.618, 3.232, 14.352], [0.179, 8.702, 8.883], [1.819, 9.152, 11.571], [2.529, 9.743, 5.599], [4.157, 4.927, 9.699], [0.84, 8.974, 7.402], [9.762, 7.381, 8.769], [9.82, 1.981, 7.931], [0.315, 0.647, 5.911], [1.251, 8.578, 10.138], [5.934, 2.507, 5.505], [5.158, 8.145, 8.269], [4.779, 2.783, 13.346], [8.161, 4.744, 12.223], [3.189, 1.246, 8.869], [4.373, 3.452, 11.908], [5.305, 6.587, 7.887], [10.498, 1.082, 12.096], [7.894, 6.068, 7.406], [5.73, 6.775, 12.556], [7.062, 10.428, 5.459], [5.825, 2.842, 9.841], [6.581, 5.103, 5.347], [7.075, 1.338, 7.657], [5.059, 8.904, 5.222], [7.426, 7.683, 5.386], [4.998, 8.4, 9.859], [1.448, 8.148, 12.771], [5.695, 0.233, 10.386], [8.026, 5.926, 11.112], [0.003, 4.905, 5.934], [1.467, 10.311, 6.684], [2.9, 5.617, 5.728], [6.392, 8.9, 7.527], [5.436, 4.038, 5.812], [4.164, 6.452, 12.624], [6.243, 8.307, 12.925], [7.824, 1.138, 9.83], [0.161, 3.307, 5.781], [8.515, 2.015, 5.608], [6.389, 6.239, 11.166], [1.323, 0.136, 11.879], [10.202, 1.704, 10.6], [3.059, 2.568, 9.796], [7.352, 4.57, 13.625], [6.183, 1.433, 9.079], [7.073, 1.446, 6.038], [10.377, 5.223, 7.533], [4.625, 1.343, 8.236], [3.629, 8.592, 5.892], [8.598, 5.229, 9.745], [6.535, 8.962, 5.888], [9.963, 1.967, 6.311], [4.356, 5.309, 8.152], [0.308, 2.064, 13.309], [9.2, 5.596, 5.213], [4.376, 3.429, 10.315], [3.129, 10.413, 9.799], [4.395, 9.775, 10.525], [9.696, 10.007, 9.234], [1.372, 5.433, 5.26], [4.016, 4.548, 5.141], [2.956, 5.472, 7.354], [5.168, 4.098, 7.428], [2.117, 0.875, 7.758], [9.348, 10.479, 12.558], [3.246, 7.139, 5.32], [9.157, 5.873, 8.386], [4.914, 1.157, 13.282], [4.27, 7.46, 23.859], [6.125, 3.833, 18.077], [0.772, 10.274, 23.814], [5.915, 10.366, 19.798], [4.308, 3.774, 20.177], [0.772, 3.654, 22.324], [4.272, 8.906, 22.337], [7.72, 3.925, 20.256], [6.024, 5.069, 21.842], [2.647, 4.848, 19.519], [6.195, 9.406, 17.99], [8.079, 9.756, 15.47], [4.271, 3.653, 22.326], [6.465, 1.419, 18.554], [6.51, 6.012, 13.842], [6.024, 10.319, 21.852], [0.771, 5.02, 23.799], [7.769, 10.273, 23.813], [7.774, 5.021, 23.799], [2.522, 5.068, 21.843], [8.829, 4.208, 17.958], [0.106, 1.017, 16.336], [2.586, 10.262, 19.747], [7.769, 2.216, 23.855], [7.568, 9.152, 20.136], [7.769, 7.46, 23.858], [1.163, 0.888, 18.943], [6.02, 6.316, 23.429], [7.193, 8.091, 14.956], [4.269, 2.214, 23.857], [0.772, 8.908, 22.339], [2.582, 6.742, 13.767], [3.952, 10.095, 14.146], [2.522, 2.539, 22.042], [9.522, 7.793, 22.047], [7.771, 8.907, 22.338], [9.52, 10.32, 21.857], [5.977, 5.063, 19.729], [6.02, 7.793, 22.046], [2.521, 10.32, 21.855], [9.521, 6.314, 23.429], [9.52, 1.072, 23.438], [2.521, 6.315, 23.429], [9.69, 6.952, 18.771], [9.333, 5.07, 19.63], [0.771, 2.216, 23.854], [7.919, 8.072, 18.49], [6.021, 1.068, 23.436], [1.795, 6.343, 18.28], [0.722, 8.233, 18.406], [4.349, 9.123, 20.194], [0.82, 5.631, 13.747], [4.366, 6.127, 19.022], [2.858, 3.635, 17.946], [0.827, 7.76, 16.277], [9.52, 2.541, 22.043], [4.275, 10.272, 23.811], [2.934, 5.906, 15.697], [4.272, 5.019, 23.799], [4.112, 1.082, 19.482], [7.375, 6.453, 19.486], [0.725, 4.325, 20.035], [6.48, 0.44, 16.543], [9.522, 5.068, 21.842], [6.019, 2.54, 22.043], [7.77, 3.655, 22.325], [2.522, 7.794, 22.047], [2.598, 9.079, 18.062], [4.522, 2.512, 18.14], [2.521, 1.07, 23.437], [4.695, 1.359, 16.529], [0.771, 7.46, 23.858], [9.649, 9.497, 17.961], [3.373, 8.236, 14.737], [4.342, 7.763, 17.254], [0.185, 4.994, 16.167], [2.287, 0.34, 14.732], [10.195, 0.789, 18.023], [8.549, 4.517, 14.711], [9.088, 7.293, 14.639], [0.003, 9.686, 14.881], [7.82, 9.441, 11.241], [8.973, 1.704, 18.798], [1.03, 8.891, 20.217], [1.606, 2.645, 15.114], [1.455, 6.113, 16.562], [9.852, 5.697, 14.697], [7.772, 2.796, 17.954], [6.913, 7.339, 16.747], [8.685, 7.36, 11.386], [6.288, 3.382, 13.693], [7.617, 2.043, 16.36], [5.501, 9.472, 15.369], [3.564, 9.322, 11.898]]}, "structure_after_r2SCAN": {"cell_angstrom": [10.5, 10.5, 29.0], "elements": "O Si Si O Si Si O O O O O O O O Si Si O Si O O Si O Si O O O O O O O O O Si Si Si Si O Si O O O O O O O O O Si Si Si O O Si O Si Si Si O O Si O Si O O O O O O O O Si O O O O Hf O Hf Hf O O Hf O O Hf O O O O O O O O O Hf O O O O Hf Hf O Hf Hf Hf O O Hf O Hf O O Hf Hf Hf O Hf O Hf Hf O Hf O O O O O O O O O O O O Hf O O Hf O O Hf Hf O O O O La O O Ge O O La La O O La Ge Ge Ge O O O O O O", "tags": "0011110101001001111010101000011110000011100111111000010001011110000010012121122121112112222211121212122112222122222112121111111221211112222112121111111111111111111111", "positions_angstrom": [[3.792, 8.636, 7.528], [7.759, 6.128, 5.795], [9.336, 1.174, 9.269], [3.614, 3.001, 14.439], [0.153, 8.713, 8.87], [1.826, 9.243, 11.529], [2.529, 9.743, 5.599], [4.123, 4.911, 9.694], [0.84, 8.974, 7.402], [9.737, 7.387, 8.768], [9.82, 1.981, 7.931], [0.315, 0.647, 5.911], [1.196, 8.627, 10.132], [5.934, 2.507, 5.505], [5.158, 8.145, 8.269], [4.719, 2.697, 13.33], [8.135, 4.627, 12.142], [3.189, 1.237, 8.867], [4.284, 3.438, 11.934], [5.305, 6.587, 7.887], [10.494, 1.116, 12.008], [7.894, 6.068, 7.406], [5.705, 6.685, 12.403], [7.062, 10.428, 5.459], [5.79, 2.824, 9.884], [6.581, 5.103, 5.347], [7.075, 1.338, 7.657], [5.059, 8.904, 5.222], [7.426, 7.683, 5.386], [5.02, 8.373, 9.855], [1.326, 8.295, 12.755], [5.683, 0.199, 10.357], [7.986, 5.809, 11.036], [0.003, 4.905, 5.934], [1.467, 10.311, 6.684], [2.9, 5.617, 5.728], [6.392, 8.9, 7.527], [5.436, 4.038, 5.812], [4.126, 6.483, 12.54], [6.299, 8.176, 12.741], [7.795, 1.139, 9.823], [0.161, 3.307, 5.781], [8.515, 2.015, 5.608], [6.339, 6.06, 11.045], [1.376, 0.258, 11.791], [10.177, 1.738, 10.53], [3.036, 2.549, 9.797], [7.318, 4.447, 13.536], [6.167, 1.428, 9.09], [7.073, 1.446, 6.038], [10.377, 5.223, 7.533], [4.625, 1.343, 8.236], [3.629, 8.592, 5.892], [8.619, 5.136, 9.696], [6.535, 8.962, 5.888], [9.963, 1.967, 6.311], [4.356, 5.309, 8.152], [0.19, 2.174, 13.177], [9.2, 5.596, 5.213], [4.336, 3.42, 10.33], [3.148, 10.386, 9.755], [4.381, 9.736, 10.527], [9.647, 10.009, 9.184], [1.372, 5.433, 5.26], [4.016, 4.548, 5.141], [2.956, 5.472, 7.354], [5.168, 4.098, 7.428], [2.117, 0.875, 7.758], [9.406, 10.441, 12.448], [3.246, 7.139, 5.32], [9.157, 5.873, 8.386], [4.832, 1.063, 13.171], [4.225, 7.193, 23.571], [6.066, 3.56, 17.773], [0.728, 10.008, 23.526], [5.869, 10.118, 19.534], [4.272, 3.483, 19.873], [0.727, 3.388, 22.036], [4.228, 8.639, 22.049], [7.673, 3.633, 19.953], [5.979, 4.803, 21.554], [2.623, 4.567, 19.231], [6.217, 9.133, 17.774], [8.12, 9.531, 15.315], [4.226, 3.387, 22.038], [6.347, 1.156, 18.232], [6.462, 5.898, 13.712], [5.979, 10.052, 21.564], [0.726, 4.753, 23.511], [7.725, 10.007, 23.526], [7.729, 4.754, 23.511], [2.477, 4.801, 21.555], [8.838, 3.915, 17.67], [-0.023, 0.901, 16.2], [2.52, 10.058, 19.475], [7.724, 1.949, 23.567], [7.519, 8.886, 19.888], [7.724, 7.194, 23.57], [1.061, 0.712, 18.794], [5.976, 6.049, 23.141], [7.196, 7.85, 14.75], [4.225, 1.947, 23.569], [0.727, 8.641, 22.051], [2.561, 6.91, 13.656], [3.921, 10.351, 14.53], [2.478, 2.273, 21.754], [9.477, 7.526, 21.76], [7.727, 8.64, 22.05], [9.476, 10.053, 21.57], [5.932, 4.78, 19.453], [5.976, 7.526, 21.758], [2.476, 10.054, 21.567], [9.476, 6.048, 23.141], [9.475, 0.806, 23.15], [2.476, 6.049, 23.141], [9.678, 6.674, 18.526], [9.298, 4.795, 19.35], [0.727, 1.949, 23.566], [7.91, 7.779, 18.27], [5.976, 0.802, 23.148], [1.811, 6.111, 18.034], [0.69, 7.969, 18.156], [4.303, 8.896, 19.893], [0.879, 5.662, 13.611], [4.339, 5.846, 18.762], [2.823, 3.358, 17.636], [0.808, 7.542, 16.033], [9.476, 2.274, 21.756], [4.231, 10.005, 23.523], [3.023, 5.889, 15.479], [4.228, 4.753, 23.512], [4.044, 0.846, 19.13], [7.357, 6.158, 19.249], [0.695, 4.065, 19.744], [6.623, 0.096, 16.325], [9.478, 4.801, 21.554], [5.975, 2.274, 21.755], [7.725, 3.388, 22.037], [2.477, 7.527, 21.759], [2.518, 8.911, 17.786], [4.472, 2.221, 17.763], [2.477, 0.804, 23.149], [4.605, 0.829, 16.179], [0.727, 7.194, 23.57], [9.637, 9.256, 17.749], [3.282, 8.38, 14.731], [4.322, 7.583, 17.046], [0.212, 4.83, 15.956], [2.043, 0.354, 14.639], [10.11, 0.56, 17.861], [8.534, 4.428, 14.606], [9.1, 7.152, 14.427], [0.007, 9.553, 14.694], [7.829, 9.394, 11.164], [8.787, 1.385, 18.571], [1.006, 8.645, 19.946], [1.399, 2.588, 15.025], [1.509, 5.932, 16.304], [9.869, 5.575, 14.489], [7.712, 2.565, 17.674], [6.942, 7.068, 16.536], [8.601, 7.259, 11.311], [6.244, 3.274, 13.64], [7.516, 1.838, 16.077], [5.605, 9.174, 15.187], [3.51, 9.235, 11.82]]}, "run_times": ["melt and quench of 2 cells with the learned potential PET-MAD, 64 runs (166 atoms): 2,904 to 7,029 s each on 4 vCPUs (AMD EPYC, Intel Xeon).", "r²SCAN relaxation, 128 runs (166 atoms): 100 to 1,535 s each on 16 vCPUs (AMD EPYC, Intel Xeon).", "HSE06 single point, 4 runs (166 atoms): 404 to 807 s each on 16 vCPUs (AMD EPYC, Intel Xeon)."]}